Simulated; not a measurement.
{"material": "amorphous SiO₂/largely crystalline HfO₂ with an oxide layer of 50% La and 50% Lu", "family": "dipole layers between amorphous silica and largely crystalline hafnia", "design": {"dopant": "La", "codopant": "Lu", "share": 50}, "added_cations_1e14_per_cm2": {"La": 3.63, "Lu": 3.63}, "method": "Learned potentials made this structure. NEP89 quenched the two films, and PET-MAD relaxed them, and then, with every mass set to 25 u, melted the middle of the stack at 5000 K, held it at 3200 K for 4.5 ps, cooled it to 1400 K in 9 ps and then to 100 K, and relaxed it. r²SCAN at 500 eV (PAW, Γ point, dipole correction) then relaxed it for up to 12 steps, towards 0.12 eV/Å. Atoms tagged 0 stayed where the potentials put them, and those tagged 2 moved as one body. The undoped stacks' and crystalline oxides' values were calculated beforehand in the DFT code, with the same PAW files. A threshold shift is the vacuum step of a blank, which is the same stack with a layer of HfO₂, less this stack's.", "check_against_measurements": "This method missed its check: for six elements, differences between mean shifts were 0.32 V off, where 0.25 was allowed and predicting no change gives 0.44. That supports a large change's direction, and not its size. The other quantities are unchecked. No measured shift was compared for Lu.", "limits": "There is no silicon channel, gate metal or fixed charge, and the layer was put at the interface by hand. The potentials have no explicit long-range electrostatics. PET-MAD's energies favour large dipoles more than r²SCAN's do, so it probably exaggerates differences between layers. The slab's free faces can set its gap. The melt's height is fixed by an assumed volume for each oxide, which the added thickness mostly repeats.", "note": "This is one small glass. Its step scatters from glass to glass by 0.6 to 1.2 V, depending on the layer, so only the mean of many is a prediction. A state's shares are as the DFT code divides it among the atoms, and another division would give other shares.", "zero_of_the_shifts": "The blank only adds HfO₂ to HfO₂, which should shift nothing, yet its vacuum step lies 0.26 ± 0.05 V from that of the stack with no layer, for an unknown cause. So the zero of these shifts is unsure by about that much, and those from the blank were mostly more negative than the measured ones.", "threshold_shift_of_all_cells_V": {"mean": -0.413, "standard_error": 0.068, "cells": 128, "mean_from_the_stack_with_no_layer": -0.148}, "r2SCAN": {"vacuum_step_hafnia_less_silica_eV": -1.365, "slab_gap_eV": 4.168, "highest_filled_state_shares": {"Si": 0.01, "O": 0.88, "Hf": 0.01, "Lu": 0.08, "La": 0.02}, "lowest_empty_state_shares": {"Si": 0.0, "O": 0.39, "Hf": 0.6, "Lu": 0.0, "La": 0.0}, "threshold_shift_V": -0.162, "largest_force_left_eV_per_angstrom": 0.092, "dopants": {"La": {"effective_coordination_number": 5.37, "oxygen_bond_angstrom": 2.43, "share_of_its_oxygens_on_Si": 0.47, "share_of_its_oxygens_on_Hf": 0.53}, "Lu": {"effective_coordination_number": 5.37, "oxygen_bond_angstrom": 2.217, "share_of_its_oxygens_on_Si": 0.26, "share_of_its_oxygens_on_Hf": 0.63}}, "Si_O_Si_bridges": 44, "oxygens_on_one_Si": 9, "O_O_bonds": 0}, "structure_from_the_learned_potentials": {"cell_angstrom": [10.5, 10.5, 29.0], "elements": "Si O O O O O O O O O Si O Si O O Si Si Si O O O O Si O O O O O Si O O Si O O O Si Si O O O O O O O O Si O Si O O Si Si Si O Si Si Si Si O O Si O O Si O O O Si O O Si O O O Hf Hf Hf O O Hf Hf O O O O Hf O O O Hf O O Hf O O O Hf O O Hf Hf Hf O Hf O O O O Hf O Hf O O O Hf Hf O O O O Hf O Hf O Hf O O O O Hf O O O O O O O Hf O O O O Hf Hf O Lu O La O O La O O La O O Lu O O Lu O La O Lu", "tags": "10111111100010110000100100100100111111000100100010111111100011001100011121121111111122221112121212122121122122222111212221212212122211211121122211111111111111111111", "positions_angstrom": [[7.236, 6.078, 14.112], [1.604, 3.578, 8.61], [9.219, 1.873, 12.465], [10.45, 3.298, 10.763], [8.777, 6.553, 14.086], [8.476, 9.595, 9.751], [7.696, 3.532, 11.089], [5.604, 4.984, 10.24], [5.4, 9.781, 10.615], [5.848, 6.997, 8.973], [1.526, 3.075, 7.077], [8.261, 9.441, 5.346], [9.023, 2.587, 10.994], [1.726, 1.472, 7.012], [9.788, 7.714, 11.607], [0.677, 6.972, 11.041], [8.939, 3.014, 5.992], [4.393, 4.19, 7.019], [9.164, 0.213, 7.469], [5.529, 4.785, 5.96], [4.193, 1.604, 10.137], [5.599, 0.946, 6.174], [9.341, 0.075, 5.851], [7.033, 0.662, 12.124], [7.541, 5.536, 7.53], [2.897, 3.779, 6.413], [7.184, 4.9, 15.268], [0.413, 10.182, 5.589], [8.28, 0.438, 8.789], [0.836, 5.567, 10.26], [4.138, 5.215, 8.252], [7.196, 8.347, 5.978], [2.608, 3.596, 10.981], [7.396, 8.546, 11.846], [1.068, 8.141, 10.014], [8.013, 1.178, 13.319], [2.269, 8.639, 9.053], [6.615, 5.209, 12.802], [1.435, 9.415, 7.829], [3.192, 10.084, 5.941], [8.231, 4.339, 5.289], [7.339, 2.198, 14.374], [5.116, 2.912, 7.715], [6.744, 0.899, 8.504], [8.353, 6.951, 9.753], [7.1, 5.345, 5.97], [7.702, 2.66, 7.016], [7.386, 6.855, 8.474], [2.867, 9.866, 10.042], [7.171, 6.848, 5.29], [1.266, 3.991, 10.14], [4.528, 6.209, 9.518], [3.728, 2.485, 11.466], [8.902, 1.602, 9.724], [4.324, 0.057, 9.701], [8.518, 8.264, 10.692], [6.276, 9.743, 11.973], [1.708, 10.411, 6.573], [7.702, 8.119, 7.507], [9.097, 1.572, 5.2], [6.283, 4.282, 11.472], [3.531, 7.542, 13.703], [4.488, 10.1, 8.17], [6.295, 1.896, 7.313], [3.357, 7.485, 8.889], [8.409, 10.413, 14.288], [5.653, 8.899, 5.996], [4.717, 10.113, 6.561], [10.487, 3.394, 6.503], [5.124, 3.21, 12.057], [3.199, 6.328, 12.626], [3.866, 6.465, 11.142], [4.683, 5.9, 23.8], [6.566, 0.646, 18.249], [7.816, 7.611, 19.669], [6.122, 9.403, 22.273], [10.232, 2.435, 18.128], [10.413, 9.31, 16.132], [4.288, 7.696, 16.795], [7.925, 0.606, 19.73], [5.148, 5.993, 18.072], [3.466, 5.758, 19.148], [6.308, 5.919, 20.114], [6.107, 4.169, 18.25], [2.241, 5.902, 23.748], [0.871, 2.402, 22.268], [9.934, 9.402, 23.799], [5.007, 0.653, 21.982], [6.212, 7.234, 14.495], [5.243, 2.231, 18.392], [4.067, 8.396, 19.401], [10.256, 7.652, 21.985], [5.365, 9.314, 18.224], [5.008, 7.651, 21.986], [9.137, 7.721, 18.061], [10.257, 4.153, 21.984], [4.881, 8.649, 15.024], [2.241, 2.403, 23.741], [0.712, 9.74, 13.55], [8.787, 4.151, 23.377], [6.124, 2.402, 22.278], [7.648, 4.208, 19.626], [9.934, 5.902, 23.799], [2.379, 7.571, 19.682], [1.299, 7.675, 18.01], [5.007, 4.151, 21.985], [2.283, 0.65, 21.786], [1.089, 2.352, 20.115], [0.872, 5.903, 22.273], [2.241, 9.406, 23.746], [3.535, 4.15, 23.374], [7.492, 2.405, 23.755], [7.535, 4.148, 21.792], [4.009, 0.414, 18.45], [2.26, 4.17, 19.69], [10.34, 9.31, 18.19], [7.535, 0.657, 21.793], [4.22, 5.014, 16.503], [7.534, 7.652, 21.792], [4.682, 9.401, 23.797], [3.535, 0.65, 23.371], [1.108, 5.898, 20.157], [6.121, 5.901, 22.275], [1.163, 0.756, 17.97], [3.536, 7.65, 23.375], [7.492, 9.405, 23.746], [9.055, 9.421, 19.885], [2.285, 4.154, 21.787], [6.471, 9.399, 20.068], [8.786, 7.651, 23.376], [9.935, 2.401, 23.797], [10.256, 0.651, 21.981], [6.067, 9.706, 16.233], [6.369, 2.375, 20.142], [4.682, 2.399, 23.8], [3.548, 2.666, 19.409], [1.1, 4.019, 18.118], [2.38, 0.78, 19.589], [7.492, 5.903, 23.748], [9.059, 0.584, 17.871], [1.346, 9.454, 19.989], [2.284, 7.652, 21.791], [0.872, 9.402, 22.272], [8.787, 0.652, 23.376], [8.883, 2.455, 19.699], [9.594, 8.613, 14.261], [6.496, 7.548, 18.127], [2.475, 6.296, 15.774], [5.276, 9.574, 13.196], [8.919, 4.158, 17.764], [5.218, 3.682, 14.723], [10.136, 2.426, 16.074], [3.162, 1.511, 12.607], [2.757, 9.66, 12.617], [5.562, 2.158, 16.416], [1.598, 6.836, 12.373], [10.324, 5.931, 18.225], [8.839, 5.833, 19.834], [0.263, 5.707, 16.068], [7.37, 0.851, 16.186], [3.2, 9.881, 15.001], [1.27, 0.537, 15.426], [3.299, 5.054, 13.613], [9.245, 4.351, 15.636]]}, "structure_after_r2SCAN": {"cell_angstrom": [10.5, 10.5, 29.0], "elements": "Si O O O O O O O O O Si O Si O O Si Si Si O O O O Si O O O O O Si O O Si O O O Si Si O O O O O O O O Si O Si O O Si Si Si O Si Si Si Si O O Si O O Si O O O Si O O Si O O O Hf Hf Hf O O Hf Hf O O O O Hf O O O Hf O O Hf O O O Hf O O Hf Hf Hf O Hf O O O O Hf O Hf O O O Hf Hf O O O O Hf O Hf O Hf O O O O Hf O O O O O O O Hf O O O O Hf Hf O Lu O La O O La O O La O O Lu O O Lu O La O Lu", "tags": "10111111100010110000100100100100111111000100100010111111100011001100011121121111111122221112121212122121122122222111212221212212122211211121122211111111111111111111", "positions_angstrom": [[7.154, 6.0, 14.021], [1.604, 3.578, 8.61], [9.262, 1.826, 12.382], [10.404, 3.376, 10.745], [8.725, 6.298, 13.881], [8.486, 9.605, 9.746], [7.663, 3.484, 11.077], [5.604, 4.965, 10.202], [5.449, 9.812, 10.552], [5.848, 6.997, 8.973], [1.526, 3.075, 7.077], [8.261, 9.441, 5.346], [9.019, 2.593, 10.946], [1.726, 1.472, 7.012], [9.77, 7.697, 11.576], [0.655, 6.955, 11.0], [8.939, 3.014, 5.992], [4.393, 4.19, 7.019], [9.164, 0.213, 7.469], [5.529, 4.785, 5.96], [4.153, 1.626, 10.056], [5.599, 0.946, 6.174], [9.341, 0.075, 5.851], [6.974, 0.735, 12.118], [7.541, 5.536, 7.53], [2.897, 3.779, 6.413], [6.992, 4.913, 15.248], [0.413, 10.182, 5.589], [8.28, 0.438, 8.789], [0.812, 5.603, 10.137], [4.138, 5.215, 8.252], [7.196, 8.347, 5.978], [2.559, 3.605, 10.961], [7.428, 8.616, 11.862], [1.119, 8.177, 10.074], [8.048, 1.191, 13.256], [2.282, 8.645, 9.039], [6.478, 5.103, 12.774], [1.435, 9.415, 7.829], [3.192, 10.084, 5.941], [8.231, 4.339, 5.289], [7.502, 2.269, 14.342], [5.116, 2.912, 7.715], [6.744, 0.899, 8.504], [8.34, 6.956, 9.757], [7.1, 5.345, 5.97], [7.702, 2.66, 7.016], [7.386, 6.855, 8.474], [2.885, 9.874, 10.012], [7.171, 6.848, 5.29], [1.235, 4.022, 10.11], [4.528, 6.198, 9.493], [3.654, 2.451, 11.4], [8.935, 1.617, 9.674], [4.332, 0.074, 9.681], [8.505, 8.28, 10.676], [6.258, 9.79, 11.948], [1.708, 10.411, 6.573], [7.702, 8.119, 7.507], [9.097, 1.572, 5.2], [6.228, 4.206, 11.418], [3.527, 7.413, 13.557], [4.488, 10.1, 8.17], [6.295, 1.896, 7.313], [3.361, 7.498, 8.853], [8.376, 10.376, 14.17], [5.653, 8.899, 5.996], [4.717, 10.113, 6.561], [10.487, 3.394, 6.503], [5.063, 3.138, 11.983], [3.145, 6.205, 12.52], [3.798, 6.394, 11.049], [4.54, 5.642, 23.536], [6.444, 0.438, 18.051], [7.694, 7.348, 19.417], [5.979, 9.145, 22.01], [10.111, 2.196, 17.918], [10.266, 9.039, 15.891], [4.186, 7.486, 16.563], [7.816, 0.35, 19.499], [5.016, 5.772, 17.833], [3.325, 5.507, 18.899], [6.159, 5.667, 19.856], [5.94, 3.924, 18.003], [2.098, 5.644, 23.485], [0.728, 2.144, 22.004], [9.791, 9.144, 23.536], [4.864, 0.395, 21.718], [6.289, 7.302, 14.284], [5.096, 1.984, 18.158], [3.946, 8.109, 19.152], [10.113, 7.394, 21.722], [5.252, 9.079, 18.019], [4.865, 7.393, 21.723], [9.016, 7.454, 17.819], [10.114, 3.895, 21.72], [4.779, 8.527, 14.868], [2.098, 2.145, 23.478], [0.581, 9.57, 13.35], [8.644, 3.893, 23.113], [5.982, 2.144, 22.014], [7.494, 3.944, 19.361], [9.791, 5.644, 23.536], [2.246, 7.312, 19.423], [1.182, 7.385, 17.729], [4.864, 3.893, 21.722], [2.14, 0.392, 21.522], [0.942, 2.094, 19.857], [0.729, 5.645, 22.01], [2.098, 9.148, 23.483], [3.392, 3.892, 23.11], [7.349, 2.147, 23.492], [7.392, 3.89, 21.529], [3.896, 0.157, 18.246], [2.133, 3.929, 19.436], [10.213, 9.034, 17.931], [7.392, 0.399, 21.529], [4.032, 4.804, 16.291], [7.391, 7.394, 21.528], [4.539, 9.143, 23.534], [3.392, 0.392, 23.108], [0.959, 5.646, 19.896], [5.978, 5.643, 22.012], [1.041, 0.506, 17.721], [3.393, 7.392, 23.111], [7.349, 9.147, 23.483], [8.928, 9.158, 19.634], [2.142, 3.896, 21.524], [6.344, 9.15, 19.83], [8.643, 7.393, 23.112], [9.792, 2.143, 23.533], [10.113, 0.393, 21.718], [5.996, 9.526, 16.073], [6.214, 2.151, 19.901], [4.54, 2.141, 23.536], [3.386, 2.409, 19.136], [0.971, 3.765, 17.879], [2.24, 0.531, 19.33], [7.349, 5.645, 23.485], [8.946, 0.334, 17.642], [1.207, 9.188, 19.714], [2.141, 7.394, 21.528], [0.729, 9.144, 22.008], [8.644, 0.394, 23.112], [8.744, 2.201, 19.479], [9.421, 8.445, 13.995], [6.384, 7.31, 17.888], [2.274, 6.124, 15.577], [5.204, 9.575, 13.11], [8.758, 3.859, 17.523], [5.123, 3.566, 14.602], [10.056, 2.188, 15.87], [3.075, 1.44, 12.494], [2.671, 9.558, 12.498], [5.437, 1.914, 16.18], [1.532, 6.701, 12.339], [10.178, 5.65, 17.968], [8.692, 5.562, 19.58], [0.117, 5.378, 15.829], [7.296, 0.675, 16.036], [3.082, 9.75, 14.834], [1.078, 0.369, 15.221], [3.216, 4.918, 13.48], [9.044, 4.058, 15.363]]}, "run_times": ["melt and quench of 2 cells with the learned potential PET-MAD, 64 runs (164 atoms): 2,017 to 5,329 s each on 4 vCPUs (AMD EPYC, Intel Xeon).", "r²SCAN relaxation, 128 runs (164 atoms): 129 to 757 s each on 16 vCPUs (AMD EPYC, Intel Xeon).", "HSE06 single point, 4 runs (164 atoms): 446 to 732 s each on 16 vCPUs (AMD EPYC, Intel Xeon)."]}